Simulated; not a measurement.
{"formula": "Co4Ni4Ir", "space_group": "I4/mmm", "property": "orbital make-up of the electronic states", "method": {"name": "r²SCAN, with Löwdin's projections of the states", "program": "our DFT code", "known_error": "In our tests on 61 crystals, our DFT code and VASP agreed within 0.05 eV on a centre and 1 point on a share nine times in ten, but another choice of orbitals often changes a share by 10 to 60% of itself, and typically moves a centre by 0.1 eV, or by 0.3 for an early metal's d and 0.7 for a metal's p."}, "notes": ["Our DFT code projects the states on free atoms' orbitals, made orthogonal by Löwdin's method, and our own script averages over energy, so counts and shares are approximate.", "A shell's centre is the mean energy of the middle 80% of its filled states, over all its element's atoms, and its marks are the means around their 10% and 90% points. Its count includes its share of the bonds, so a formally empty shell has one too.", "Energies are from the Fermi level, and states are counted down to −12 eV. A shell may have gaps between its marks, so its centre is a mean and needn't be a level. Weight in a distant band can pull a mark far out, and the centre too.", "Densities of states are of both spins, and are converged to about 5%, except beside narrow peaks and in dips. Those at the Fermi level are averaged over about 0.1 eV, so beside a steep edge they take in its tail.", "The rest of the states lies in shells that aren't named, such as most elements' outer s, or in no orbital, as between the atoms. Most metals' empty p shells aren't projected on, so their neighbours' counts and shares take in part of that weight.", "These states are calculated without spin–orbit coupling, which would split Ir 5d.", "The remaining notes are on the crystal's structure and ground state.", "r²SCAN puts the magnetic metals Cr, Fe and Co too low in energy beside many of their compounds, so one that has been made can seem unstable, most of all where that element is among its competing phases.", "The magnetic orders were compared without spin–orbit coupling, which is strong on Ir, and can change which is lowest.", "r²SCAN can give a metal moments that are too large, or that the real one lacks, and can choose the wrong order."], "structure": {"cell": {"a": 7.461, "c": 3.59}, "sites": [["Co", "8i", 0.3397, 0, 0], ["Ni", "8h", 0.3298, 0.3298, 0], ["Ir", "2a", 0, 0, 0]], "relaxed_in": "r²SCAN", "starting_structure": "a calculated one from the Alexandria database"}, "values": {"filled_shells": {"Co 3d": {"electrons_per_atom": 7.7, "centre_eV": -2.94, "lower_mark_eV": -5.1, "upper_mark_eV": -0.8}, "Ni 3d": {"electrons_per_atom": 8.8, "centre_eV": -2.25, "lower_mark_eV": -4.4, "upper_mark_eV": -0.7}, "Ir 5d": {"electrons_per_atom": 8.1, "centre_eV": -3.5, "lower_mark_eV": -5.7, "upper_mark_eV": -0.7}}, "states_at_the_fermi_level_per_eV_per_atom": 1.01, "mean_states_per_eV_per_atom_in_ranges_from_the_fermi_level": {"−1.5 to 0 eV": 1.48, "−0.3 to 0 eV": 1.05, "0 to 0.3 eV": 0.82, "0 to 1.5 eV": 0.95}, "shares_at_the_fermi_level_percent": {"Co 3d": 42, "Ni 3d": 41, "Ir 5d": 8, "the rest": 9}, "states_at_the_fermi_level_per_eV_per_atom_of_its_element": {"Co 3d": 0.95, "Ni 3d": 0.94, "Ir 5d": 0.7}}, "ground_state": {"method": "r²SCAN", "program": "our DFT code", "energy_above_hull_meV_per_atom": 26, "magnetic_order": "ferromagnetic"}, "notes_on_the_results": {"notes": ["Within 1.5 eV of the Fermi level the density of states, per eV and atom and averaged over about 0.1 eV, is highest (2.19) at the lower end of that range. Within 1.5 eV of the Fermi level it is lowest (0.34) at the upper end of that range."]}, "run_times": {"this_property": ["Our DFT code, r²SCAN single point with density of states (9 atoms, 11×11×11 k-mesh, 20×20×20 k-mesh for the density of states, spin-polarised): 64 s on 16 vCPUs (AMD EPYC)."]}}